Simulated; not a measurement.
{"title": "First ligand exchange, on hydroxylated α-Al₂O₃(0001), with 5.1 terminal OH and 5.1 bridging OH per nm²: Hf(NEtMe)₄ binds at O–H and loses NEtMe as HNEtMe", "sort": "first ligand exchange", "process": "Steps of this sort occur in a precursor's half-cycle of atomic layer deposition. These molecules and this surface are one of many combinations that were calculated for comparison, and need not be a working process.", "equation": "O–H* + Hf(NEtMe)₄ → O–Hf(NEtMe)₃* + HNEtMe", "notation": "A star marks what is bound to the surface. NEtMe is ethylmethylamido.", "surface": "hydroxylated α-Al₂O₃(0001), with 5.1 terminal OH and 5.1 bridging OH per nm²", "molecules": ["Hf(NEtMe)₄, tetrakis(ethylmethylamido)hafnium (TEMAH)", "HNEtMe, ethylmethylamine"], "series": [{"series": "on several surfaces: Hf(NEtMe)₄ binds at X–H and loses NEtMe as HNEtMe", "what_changes": "the surface", "here": "hydroxylated α-Al₂O₃(0001), with 5.1 terminal OH and 5.1 bridging OH per nm²"}, {"series": "on hydroxylated α-Al₂O₃(0001), with 5.1 terminal OH and 5.1 bridging OH per nm²: HfL₄ binds at O–H and loses L as HL", "what_changes": "the ligand L", "here": "NEtMe"}], "method": {"slab": "The slab was cut from the bulk crystal, with 4 Al–O₃–Al layers, of which the lowest is held. Water was split on it, at places that were sought with the learned potential PET-MAD and ranked in r²SCAN+rVV10. Its back has the same ending, which is held too. The cell has r²SCAN+rVV10's own lattice constants. For this record DFT relaxed all but the 56 held atoms of the slab's 182 (Al₅₆H₂₈O₉₈), in a periodic cell of 12.58 by 12.58 Å at 120° (1.37 nm²) that is 32.5 Å high.", "dft": "Plane-wave PAW DFT in our DFT code, with a cutoff of 540 eV (around which the plane waves fade out), the Γ point alone, Gaussian smearing of 0.01 eV and a dipole correction. Each gas is one molecule in a box, at the same cutoff. Structures were converged on r²SCAN+rVV10's own forces, to 0.03 eV/Å unless a doubt says otherwise, by our optimiser, in which a learned potential only chooses the next point. Each energy is then a single point with a search for lower electronic states, magnetic ones included. The values in HSE06-D3(BJ), rev-vdW-DF2, RPBE and ωB97M-V are such single points on r²SCAN+rVV10's structures, and not those methods' own minima or saddles. RPBE has no dispersion term, so can put a state that dispersion binds, as it does a large adsorbed molecule, far too high.", "search": "Paths were searched with the potential PET-MAD (PET-MAD-S 1.6, learned from r²SCAN without spin), with D3(BJ) added. From 26 choices of reacting atoms it relaxed 288 poses with the bonds half made, tried to climb from 35 of them to saddles, and drove the bonds from 20 other starts, and found 33 paths, repeats included. The choices were of these sorts: at an OH bonded to one Al, with that group's own hydrogen; at an OH bonded to three Al, with that group's own hydrogen; at an OH bonded to three Al, with the proton of a neighbour, an OH bonded to one Al; at an OH bonded to one Al, with the proton of a neighbour, an OH bonded to three Al; at an O atom bonded to three Al, with the proton of a neighbour, an OH bonded to three Al; at an OH bonded to three Al, with that group's own hydrogen, from a start that also touches an O atom bonded to three Al; at an OH bonded to one Al, with that group's own hydrogen, from a start that also touches an O atom bonded to three Al; at an OH bonded to three Al, with that group's own hydrogen, from a start that also touches an OH bonded to one Al. A second learned potential made 192 further searches for saddles and relaxed 200 poses of the adsorbed gas. 5 of the lowest paths were then tried in DFT. The record gives one that runs downhill from the gas if there is one, and otherwise the lowest, preferring those without side reactions. A lower path, or another reaction altogether, may exist. Any barrier between the gas and the path's start wasn't searched for in DFT.", "warnings": "The optimiser's points go through the program's interface for dynamics, which can warn of a trajectory's energy whenever the search jumps to an unrelated structure. A real change of electronic state at a given structure shows against its single point, and is then listed as a doubt."}, "known_errors": ["This sort of step missed our check against measurements. Against 4 measured apparent activation energies, of silanes with silica's OH and of water with Al–CH₃, with zero-point terms added, r²SCAN+rVV10 was off by 0.27 eV on average (31% of their mean size), and too low in 2. On the same structures the error was 0.26 eV (30%) in HSE06-D3(BJ), 0.28 eV (33%) in rev-vdW-DF2, 0.48 eV (56%) in RPBE. Of 5 differences over 0.3 eV between those cases, r²SCAN+rVV10 had the right sign in 3, and was off by 0.45 eV (55%) on average. One reference was measured in supercritical CO₂, and one is our slope through two measured rates. No barrier of a metal precursor, or on a nitride, was checked. As a rough test of energies, one molecule's ligand exchanges in r²SCAN+rVV10 released this share of a whole cycle's measured heat, which includes the film's condensation: 72% for Al₂O₃.", "In 97 random steps of this kind, searched with one potential, a second search with twice the tries found a path more than 0.1 eV lower, or one with no barrier, in 16, where barriers averaged 0.9 eV. Three slower ones hadn't ended, and neither search can find a mechanism that wasn't among its routes.", "On our structures, mostly of non-metals, VASP's single points repeated 133 of r²SCAN+rVV10's barriers to 0.008 eV on average (1% of their mean size), and 159 reaction energies to 0.012 eV (1%). A finer k-mesh moved such values by under 0.01 eV on average (under 1%), and by 0.17 eV at most.", "Energies are electronic ones, extrapolated to no smearing, with no zero-point, thermal or entropy terms and no spin–orbit coupling. They hold for this slab and coverage, and the slab's size wasn't varied for this case."], "reacting_bonds": {"site_and_mechanism": "at an OH bonded to one Al, with that group's own hydrogen", "bonds_to_form": ["H177–N198", "Hf183–O170"], "bonds_to_break": ["O170–H177"], "bonds_free_to_break_or_stay": ["Hf183–N198"]}, "outcome": "No barrier was found along this path. DFT followed it downhill to the reacted state. It starts 0.24 eV below the reactants apart, with the gas's nearest atom 2.2 Å from one of the surface's. The gas can also stay whole, as the adsorbed complex, and the barrier from that is unknown. The path's largest rise is from the path's end to the products apart.", "values": [{"quantity": "barrier from the path's start to its end", "definition": "No saddle was found, in r²SCAN+rVV10. The other methods didn't test that.", "eV": {"r²SCAN+rVV10": 0.0}}, {"quantity": "largest rise", "definition": "Each method's own largest rise from one state to a later one, between the reactants and the products, among the states that it calculated, but for the adsorbed complex. In r²SCAN+rVV10 it's from the path's end to the products apart.", "eV": {"r²SCAN+rVV10": 0.51, "HSE06-D3(BJ)": 0.42, "rev-vdW-DF2": 0.4, "RPBE": 0.33, "ωB97M-V": 0.58}, "agreement": "The slab's 4 methods with dispersion span 0.18 eV, or 35% of r²SCAN+rVV10's value."}, {"quantity": "adsorption energy", "definition": "The energy of the adsorbed complex less that of the reactants apart. It's negative where the gas binds, before it reacts. Only places near the reacting sites were searched.", "eV": {"r²SCAN+rVV10": -0.97, "HSE06-D3(BJ)": -0.99, "rev-vdW-DF2": -0.76, "RPBE": 0.6, "ωB97M-V": -0.95}, "agreement": "The slab's 4 methods with dispersion agree on the sign, and span 0.23 eV, or 24% of r²SCAN+rVV10's value. RPBE, without dispersion, has the opposite sign to r²SCAN+rVV10."}, {"quantity": "reaction energy", "definition": "The energy of the products apart less that of the reactants apart. It's negative where the step releases energy. The surface after was relaxed from this path's end, and may not be in its lowest form.", "eV": {"r²SCAN+rVV10": -1.45, "HSE06-D3(BJ)": -1.56, "rev-vdW-DF2": -1.27, "RPBE": -0.5, "ωB97M-V": -1.45}, "agreement": "The slab's 4 methods with dispersion agree on the sign, and span 0.29 eV, or 20% of r²SCAN+rVV10's value. RPBE, without dispersion, has the same sign as r²SCAN+rVV10."}, {"quantity": "reaction energy to the lowest product found", "definition": "The same equation's energy, to the lowest product of a separate search over sites and conformers, which a learned potential proposed and DFT relaxed. No path to that product was calculated. This case's series take this value. Its route or site, before it relaxed: at an OH bonded to one Al, with that group's own hydrogen. In it O170 is bonded to Al155 and Hf183; Hf183 is bonded to O170, N198, N210, N222, C223 and C209.", "eV": {"r²SCAN+rVV10": -1.53, "HSE06-D3(BJ)": -1.67, "rev-vdW-DF2": -1.34, "RPBE": -0.63, "ωB97M-V": -1.53}, "agreement": "The slab's 4 methods with dispersion agree on the sign, and span 0.33 eV, or 22% of r²SCAN+rVV10's value. RPBE, without dispersion, has the same sign as r²SCAN+rVV10."}, {"quantity": "reaction energy before anything leaves", "definition": "The energy of the path's end less that of the reactants apart.", "eV": {"r²SCAN+rVV10": -1.96, "HSE06-D3(BJ)": -1.98, "rev-vdW-DF2": -1.66, "RPBE": 0.33, "ωB97M-V": -2.03}, "agreement": "The slab's 4 methods with dispersion agree on the sign, and span 0.37 eV, or 19% of r²SCAN+rVV10's value. RPBE, without dispersion, has the opposite sign to r²SCAN+rVV10."}, {"quantity": "desorption energy of what leaves", "definition": "The energy of the products apart less that of the path's end. It includes the surface's relaxation afterwards, and no barrier to it was searched for.", "eV": {"r²SCAN+rVV10": 0.51, "HSE06-D3(BJ)": 0.42, "rev-vdW-DF2": 0.4, "RPBE": -0.83, "ωB97M-V": 0.58}, "agreement": "The slab's 4 methods with dispersion agree on the sign, and span 0.18 eV, or 35% of r²SCAN+rVV10's value. RPBE, without dispersion, has the opposite sign to r²SCAN+rVV10."}], "states": {"about": "All of these are r²SCAN+rVV10's, unless a key names another method. An atom's number is its place in the cell, and a bonded neighbour is any atom within about 1.3 times the sum of the covalent radii, which at a saddle can be a mere contact. Energies count from the surface before the step, with any arriving gas far away. Stiff vibrations are the harmonic ones above 1300 cm⁻¹, of the atoms around the reacting bonds alone. A slab's gap and edges are those of the whole thin slab at its k-points, surface states and underside included, so they aren't the material's own. Where a molecule has no bound empty level, its LUMO is a state of its box. The dipole is the whole cell's, and is positive where its positive end is on top.", "in_order": [{"state": "the surface before the step", "is": "a minimum", "lengths_Å": {"O170–H177": 0.96}, "stiff_vibrations_per_cm": [3910], "bonded_neighbours_Å": {"O170": "H177 0.96, Al155 1.70", "H177": "O170 0.96"}, "bader_charges_e": {"O170": -1.44, "H177": 0.59}, "gap_eV": {"r²SCAN+rVV10": 5.73, "HSE06-D3(BJ)": 6.75}, "band_edges_from_the_vacuum_eV": {"r²SCAN+rVV10": {"highest_filled": -7.47, "lowest_empty": -1.74}, "HSE06-D3(BJ)": {"highest_filled": -8.33, "lowest_empty": -1.59}}, "dipole_e_Å": -0.01}, {"state": "the arriving gas", "is": "a molecule of HfC₁₂H₃₂N₄", "lengths_Å": {"Hf183–N198": 2.03}, "bonded_neighbours_Å": {"Hf183": "N198 2.03, N186 2.04, N222 2.05, N210 2.05", "N198": "C197 1.45, C199 1.45, Hf183 2.03"}, "bader_charges_e": {"Hf183": 2.41, "N198": -1.27}, "homo_lumo_gap_eV": {"r²SCAN+rVV10": 4.32, "HSE06-D3(BJ)": 4.78}}, {"state": "the adsorbed complex", "is": "a minimum off the path, the lowest that was found with the gas whole, which may lie at another site", "energy_eV": -0.97, "lengths_Å": {"Hf183–N198": 2.02, "N186–H178": 1.81, "Hf183–H178": 2.82}, "bonded_neighbours_Å": {"H178": "O174 0.98", "Hf183": "N198 2.02, N222 2.03, N210 2.05, N186 2.08, C223 2.85", "N186": "C187 1.46, C185 1.46, Hf183 2.08", "N198": "C197 1.45, C199 1.46, Hf183 2.02"}, "bader_charges_e": {"H178": 0.61, "Hf183": 2.4, "N186": -1.28, "N198": -1.27, "sum over the atoms from the gas": 0.07}, "gap_eV": {"r²SCAN+rVV10": 3.35, "HSE06-D3(BJ)": 4.14}, "dipole_e_Å": 0.21}, {"state": "the path's start", "is": "no minimum, but the point from which DFT's free relaxation began, as the potential's search placed it", "energy_eV": -0.24, "lengths_Å": {"H177–N198": 3.15, "Hf183–O170": 4.35, "O170–H177": 0.96, "Hf183–N198": 2.05}}, {"state": "the path's end", "is": "a minimum", "energy_eV": -1.96, "lengths_Å": {"H177–N198": 1.02, "Hf183–O170": 2.04, "O170–H177": 2.17, "Hf183–N198": 2.38}, "bonded_neighbours_Å": {"O170": "Al155 1.69, Hf183 2.04", "H177": "N198 1.02", "Hf183": "O170 2.04, N186 2.07, N222 2.07, N210 2.12, N198 2.38", "N198": "H177 1.02, C199 1.48, C197 1.48, Hf183 2.38"}, "bader_charges_e": {"O170": -1.55, "H177": 0.4, "Hf183": 2.51, "N198": -1.11}, "gap_eV": {"r²SCAN+rVV10": 2.8, "HSE06-D3(BJ)": 3.64}, "dipole_e_Å": 0.16}, {"state": "the surface after the step", "is": "a minimum", "lengths_Å": {"Hf183–O170": 1.94}, "bonded_neighbours_Å": {"O170": "Al155 1.70, Hf183 1.94", "Hf183": "O170 1.94, N210 2.03, N222 2.06, N186 2.06, C223 2.82"}, "bader_charges_e": {"O170": -1.5, "Hf183": 2.47}, "gap_eV": {"r²SCAN+rVV10": 3.21, "HSE06-D3(BJ)": 4.03}, "band_edges_from_the_vacuum_eV": {"r²SCAN+rVV10": {"highest_filled": -4.69, "lowest_empty": -1.49}, "HSE06-D3(BJ)": {"highest_filled": -5.31, "lowest_empty": -1.28}}, "dipole_e_Å": 0.23}, {"state": "the leaving gas", "is": "a molecule of C₃H₉N", "lengths_Å": {"H177–N198": 1.01}, "bonded_neighbours_Å": {"H177": "N198 1.01", "N198": "H177 1.01, C199 1.45, C197 1.45"}, "bader_charges_e": {"H177": 0.33, "N198": -1.03}, "homo_lumo_gap_eV": {"r²SCAN+rVV10": 5.15, "HSE06-D3(BJ)": 5.6}}]}, "structures": {"about": "Positions in Å of the reacting groups and the atoms that hold them, with the vacuum along +z. The slab is periodic in its plane, so two bonded atoms may be printed a cell apart. The minima and saddles are r²SCAN+rVV10's.", "the path's start": "Al155 9.13 4.18 16.14; O170 9.02 4.32 17.83; H177 9.39 3.73 18.50; Hf183 8.11 4.61 22.07; C184 11.56 6.86 22.03; C185 10.44 6.46 21.06; N186 9.14 6.32 21.68; C187 8.56 7.58 22.12; H188 11.36 7.82 22.51; H189 11.68 6.11 22.81; H190 12.51 6.96 21.50; H191 10.70 5.51 20.59; H192 10.39 7.20 20.25; H193 7.55 7.42 22.52; H194 9.14 8.05 22.93; H195 8.48 8.31 21.31; C196 11.64 2.52 21.51; C197 10.40 2.95 22.28; N198 9.14 2.92 21.53; C199 8.75 1.59 21.14; H200 11.70 3.04 20.55; H201 11.63 1.45 21.32; H202 12.53 2.74 22.09; H203 10.31 2.33 23.19; H204 10.56 3.98 22.65; H205 9.45 1.13 20.43; H206 7.77 1.61 20.65; H207 8.67 0.91 22.01; C208 9.91 4.69 25.81; C209 8.85 5.46 25.02; N210 8.06 4.65 24.11; C211 7.18 3.72 24.80; H212 10.61 4.21 25.13; H213 9.46 3.92 26.44; H214 10.47 5.37 26.46; H215 8.18 5.97 25.74; H216 9.34 6.25 24.45; H217 6.52 3.23 24.08; H218 6.54 4.25 25.53; H219 7.72 2.94 25.34; C220 4.94 2.42 21.60; C221 5.51 3.59 20.79; N222 6.12 4.63 21.61; C223 5.14 5.47 22.27; H224 4.43 1.70 20.96; H225 4.21 2.78 22.33; H226 5.73 1.91 22.14; H227 4.71 4.02 20.17; H228 6.25 3.20 20.08; H229 4.47 4.90 22.92; H230 4.52 6.02 21.55; H231 5.64 6.20 22.90", "the path's end": "Al155 9.09 4.20 16.18; O170 8.80 4.23 17.85; H177 9.64 2.49 18.84; Hf183 8.29 4.65 19.78; C184 11.49 6.78 20.44; C185 10.44 6.77 19.32; N186 9.07 6.57 19.77; C187 8.59 7.68 20.59; H188 11.25 7.53 21.19; H189 11.54 5.81 20.94; H190 12.47 7.01 20.04; H191 10.69 5.97 18.61; H192 10.52 7.72 18.76; H193 7.50 7.73 20.55; H194 8.88 7.61 21.65; H195 8.96 8.63 20.21; C196 11.37 1.14 20.41; C197 10.51 2.36 20.68; N198 9.33 2.50 19.81; C199 8.34 1.41 19.96; H200 11.70 1.12 19.37; H201 10.83 0.21 20.60; H202 12.25 1.16 21.05; H203 10.14 2.37 21.71; H204 11.11 3.27 20.55; H205 8.75 0.46 19.62; H206 7.46 1.63 19.35; H207 8.04 1.34 21.00; C208 10.34 4.44 23.59; C209 9.28 5.25 22.83; N210 8.46 4.52 21.88; C211 7.64 3.54 22.58; H212 11.11 4.07 22.91; H213 9.91 3.60 24.13; H214 10.83 5.08 24.33; H215 8.62 5.72 23.59; H216 9.78 6.05 22.31; H217 6.86 3.15 21.92; H218 7.12 4.00 23.44; H219 8.19 2.68 22.98; C220 4.68 2.71 20.10; C221 5.34 3.70 19.16; N222 6.22 4.68 19.78; C223 5.52 5.49 20.78; H224 4.07 2.02 19.52; H225 4.03 3.21 20.83; H226 5.41 2.12 20.65; H227 4.54 4.22 18.61; H228 5.91 3.14 18.41; H229 5.18 4.89 21.63; H230 4.65 5.98 20.34; H231 6.18 6.26 21.18"}, "run_times": ["search for the step's paths with the learned potential PET-MAD and D3(BJ) (231 atoms): 15,240 s on 16 vCPUs (AMD EPYC).", "first guesses at the step's saddles with the learned potential PET-MAD and D3(BJ) (231 atoms): 1,435 s on 16 vCPUs (AMD EPYC).", "searches for saddles and their ends with a learned potential, and not DFT, 3 runs (231 atoms): 52 to 637 s each on one shared H100.", "turning groups about their bonds, with no energies: 7 s on 4 vCPUs (AMD EPYC).", "relaxations with a learned potential, and not DFT, 2 runs (218 to 231 atoms): 53 to 91 s each on one shared H100.", "checks of the proposed structures with the learned potential PET-MAD and D3(BJ), 2 runs (231 atoms): 166 to 915 s each on 8 vCPUs (Intel Xeon).", "r²SCAN+rVV10 relaxation in our DFT code, with the learned potential PET-MAD choosing the steps, 10 runs (182 to 231 atoms): 79 to 613 s each on 16 vCPUs (AMD EPYC, Intel Xeon).", "r²SCAN+rVV10 single point in our DFT code, with a search for lower electronic states, 12 runs (182 to 231 atoms): 108 to 337 s each on 16 vCPUs (AMD EPYC, Intel Xeon, Intel Xeon 6975P-C).", "r²SCAN+rVV10 relaxation of a molecule in our DFT code, with the learned potential PET-MAD choosing the steps (49 atoms): 60 s on 16 vCPUs (AMD EPYC).", "r²SCAN+rVV10 single point of a molecule in our DFT code, with a search for lower electronic states (49 atoms): 68 s on 16 vCPUs (AMD EPYC).", "r²SCAN+rVV10 search for saddles and their ends in our DFT code, with the learned potential PET-MAD choosing the steps (231 atoms): 3,234 s on 16 vCPUs (AMD EPYC).", "search for the lowest product with the learned potential PET-MAD and D3(BJ) (231 atoms): 1,182 s on 16 vCPUs (Intel Xeon).", "r²SCAN+rVV10 relaxation of a molecule in our DFT code, with the learned potential PET-MAD choosing the steps, 2 runs (13 atoms): 39 to 60 s each on 8 vCPUs (Intel Xeon).", "r²SCAN+rVV10 single point of a molecule in our DFT code, with a search for lower electronic states, 2 runs (13 atoms): 43 to 61 s each on 8 vCPUs (Intel Xeon).", "rev-vdW-DF2 single point in our DFT code, with a search for lower electronic states, 2 runs (182 to 218 atoms): 64 to 193 s each on 16 vCPUs (Intel Xeon).", "RPBE single point in our DFT code, with a search for lower electronic states, 2 runs (182 to 218 atoms): 33 to 58 s each on 16 vCPUs (AMD EPYC, AMD EPYC 9R45).", "HSE06-D3(BJ) single point in our DFT code, with a search for lower electronic states, 2 runs (182 to 218 atoms): 223 to 621 s each on 16 vCPUs (AMD EPYC, Intel Xeon).", "ωB97M-V single point in our DFT code, with a search for lower electronic states (218 atoms): 34 s on one H100.", "rev-vdW-DF2 single point of a molecule in our DFT code, with a search for lower electronic states (49 atoms): 34 s on 16 vCPUs (AMD EPYC).", "RPBE single point of a molecule in our DFT code, with a search for lower electronic states (49 atoms): 22 s on 16 vCPUs (AMD EPYC).", "HSE06-D3(BJ) single point of a molecule in our DFT code, with a search for lower electronic states (49 atoms): 12 s on one H200.", "ωB97M-V single point of a molecule in our DFT code, with a search for lower electronic states (49 atoms): 25 s on one H200.", "rev-vdW-DF2 single point of a molecule in our DFT code, with a search for lower electronic states (13 atoms): 16 s on 8 vCPUs (AMD EPYC).", "RPBE single point of a molecule in our DFT code, with a search for lower electronic states (13 atoms): 10 s on 8 vCPUs (AMD EPYC).", "HSE06-D3(BJ) single point of a molecule in our DFT code, with a search for lower electronic states (13 atoms): 23 s on 8 vCPUs (AMD EPYC).", "ωB97M-V single point of a molecule in our DFT code, with a search for lower electronic states (13 atoms): 64 s on 8 vCPUs (AMD EPYC).", "ωB97M-V single point in our DFT code, with a search for lower electronic states (182 atoms): 829 s on 16 vCPUs (AMD EPYC).", "rev-vdW-DF2 single points on 3 structures in our DFT code, with a search for lower electronic states (231 atoms): 387 s on 16 vCPUs (Intel Xeon).", "RPBE single points on 3 structures in our DFT code, with a search for lower electronic states (231 atoms): 214 s on 16 vCPUs (Intel Xeon).", "HSE06-D3(BJ) single points on 3 structures in our DFT code, with a search for lower electronic states (231 atoms): 1,998 s on 16 vCPUs (Intel Xeon).", "ωB97M-V single points on 3 structures in our DFT code, with a search for lower electronic states (231 atoms): 8,671 s on 16 vCPUs (Intel Xeon).", "r²SCAN+rVV10 force constants by finite differences in our DFT code, 5 runs (49 to 231 atoms): 427 to 5,378 s each on 16 vCPUs (AMD EPYC, Intel Xeon).", "r²SCAN+rVV10 force constants by finite differences in our DFT code (13 atoms): 181 s on 8 vCPUs (AMD EPYC)."]}